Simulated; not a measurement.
{"material": "A free film of anatase (I4₁/amd) TiO2 with (101) faces, 6 layers of cations thick, in a 2×1 cell, at its crystal's own lattice, bare, doped with 1 × (2 Lu for Ti and 1 O vacancy) in the cell", "series": ["A free film of anatase (I4₁/amd) TiO2 with (101) faces, 6 layers of cations thick, in a 2×1 cell, at its crystal's own lattice, bare, doped with 1 × (a dopant's neutral group) in the cell. What changes is the dopant.", "A free film of TiO2, 6 layers of cations thick, with 4 in each, at its crystal's own lattice, doped with 1 × (2 Lu for Ti and 1 O vacancy) in the cell. What changes is the phase and its face."], "method": "Plane-wave PAW DFT in VASP 6.6.1, with static nuclei and a 600 eV cutoff, on a neutral periodic film of Ti22Lu2O47 with 14 Å of vacuum and a dipole correction. It was cut from the crystal's r²SCAN+rVV10 structure (indexed on a cell of 3.775, 3.775 and 9.530 Å at 90.0°, 90.0° and 90.0°), with a face of 7.549 × 5.462 Å at 69.8°. The 4f shell of Lu is held in the core. Energies are on a 1×3 k-mesh that is shifted off Γ. Levels are on a 2×2 one with Γ, which can miss a band's edge, and so are HSE06's energies, as differences from r²SCAN+rVV10's. One-shot HSE06 is HSE06's energy and levels on r²SCAN+rVV10's orbitals, without self-consistency. There is no vibrational energy, substrate or electrode. The cell has 24 cation sites, 4 in each layer, so the dopants aren't dilute. At each depth the learned potential PET-MAD, with an electrostatic term of ours, searched their sites and surroundings, from the undoped film's r²SCAN+rVV10 structure. The dopants stay in the named layers of cations, or for an anion beside them, and anything that only balances their charge may lie about a layer further. The middle is only 2 layers under a face's, so it isn't the bulk. It is both central layers, which dopants may share, so the sign of the vacuum's step there can depend on which the search took. r²SCAN+rVV10 relaxed the lowest few, with every atom free and steps from PET-MAD, and the other functionals' values are single points on the lowest that keeps the phase, or failing that the lowest. For the solution energy the undoped film takes up 2 cations of bixbyite Lu2O3 and gives off 2 cations of rutile TiO2. By our own mark, a doped film keeps its phase if the bonds of the half of its cations that lie furthest from the dopants are, as vectors, within 0.16 Å of the undoped film's on average.", "known_errors": ["r²SCAN+rVV10's segregation energies, against 4 estimated from annealed surfaces (Y in ZrO2 and Al2O3, Ca in MgO and Mg in Al2O3): 143% off on average (our mark is 50%), and 3 are too large in size; 4 of 4 have the right sign. This missed our marks. Their trends across dopants, and the solution energies, are unchecked.", "The crystals' ionisation energies in HSE06, one-shot or self-consistent, against 9 from photoemission on oxides and GaN: 7% off on average (our mark is 10%), and 3 are too large in size; the changes between them are 71% off (mark 50%), and 24 of 27 go the right way. This missed our marks.", "A search with twice the effort, from another seed, found a lower form, by over 0.05 eV a cell, in 3 of 35 of the dopants' depths that keep their phase. The largest gain was 1.05 eV a cell, or 70% of their mean solution energy.", "In PBEsol, Quantum ESPRESSO's energies for each area differ from VASP's by 1.1% on average, in 82 of our bare films.", "On average over the 83 of our bare TiO2 films that had both, one-shot HSE06 differs from self-consistent HSE06 by 1.2% in the energy for each area, -0.04 eV (-0.4%) in the ionisation energy and +0.40 eV (+10.1%) in the gap.", "All these functionals put the anatase, brookite and α-PbO₂-type crystals under rutile, but calorimetry has the first two 27 and 7 meV per cation over it (Ranade et al., 2002), so comparisons of TiO2's phases are biased against rutile.", "A dopant's own empty level may be further off. One-shot gaps are wider than self-consistent ones by 10% in TiO2, 32% in CeO2, and within 5% of them in our other compounds that had both.", "A doped film often has several nearly tied forms, and which is lowest can change the vacuum's step by 1 eV, or as much as its whole size."], "thickness_at_the_crystal's_density_nm": 2.11, "segregation_energy_eV_per_Lu": {"about": "The film's energy with the dopants there, over that with them in its middle.", "in the top layer": {"r²SCAN+rVV10": -0.23, "r²SCAN": -0.124, "PBEsol": -0.038, "LDA": -0.177, "one-shot HSE06": -0.056, "methods_agree_on_the_sign": "yes"}, "in the second layer": {"r²SCAN+rVV10": -0.058, "r²SCAN": 0.012, "PBEsol": 0.05, "LDA": 0.023, "one-shot HSE06": 0.092, "methods_agree_on_the_sign": "no"}}, "about_the_edges": "Against the vacuum beside each face. The film's own edges are its last filled and first empty levels, wherever in the film they lie.", "the_undoped_film's_own_edges_eV": {"r²SCAN+rVV10": {"top": {"ionisation_energy": 7.69, "electron_affinity": 5.09}, "bottom": {"ionisation_energy": 7.7, "electron_affinity": 5.1}, "gap": 2.6}, "one-shot HSE06": {"top": {"ionisation_energy": 8.38, "electron_affinity": 4.27}, "bottom": {"ionisation_energy": 8.39, "electron_affinity": 4.28}, "gap": 4.11}}, "about_the_sites": "Coordinations are Hoppe's effective ones, with their weighted bond lengths, and charges are Bader's. A vacancy's place is the undoped film's O site that is left over when the others are paired with the doped film's anions. Those often move so that two or more sites share the vacancy, and another of them, a few Å away, could then as well have been given.", "with_the_dopants": {"in the top layer": {"search": "PET-MAD relaxed 876 starts, of which 0 left the phase, and r²SCAN+rVV10 relaxed 3. Of PET-MAD's starts, 6 came from the forms that like dopants or hosts take. The others ended +0.16 and +0.18 eV from this one.", "r²SCAN+rVV10_change_in_the_bonds_far_from_them_A": 0.02, "that_change_in_each_layer_from_the_top_A": [0.82, 0.16, 0.06, 0.03, 0.01, 0.01], "solution_energy_eV_per_Lu": {"r²SCAN+rVV10": 0.863, "r²SCAN": 0.881, "PBEsol": 0.932, "LDA": 0.979, "one-shot HSE06": 0.934, "methods_agree_on_the_sign": "yes"}, "change_from_the_undoped_film_in_the_top's_vacuum_over_the_bottom's_eV": {"r²SCAN+rVV10": -1.04, "r²SCAN": -1.05, "PBEsol": -1.01, "LDA": -1.01}, "the_film's_own_edges_eV": {"r²SCAN+rVV10": {"top": {"ionisation_energy": 6.65, "electron_affinity": 4.01}, "bottom": {"ionisation_energy": 7.7, "electron_affinity": 5.06}, "gap": 2.64}, "one-shot HSE06": {"top": {"ionisation_energy": 7.34, "electron_affinity": 3.19}, "bottom": {"ionisation_energy": 8.39, "electron_affinity": 4.24}, "gap": 4.15}}, "r²SCAN+rVV10_sites": [{"what": "Lu", "depth_under_the_top_layer_A": 0.29, "coordination": 5.4, "bond_A": 2.195, "bader_charge_e": 2.13}, {"what": "Lu", "depth_under_the_top_layer_A": -0.42, "distances_to_those_before_A": [3.66], "coordination": 3.9, "bond_A": 2.117, "bader_charge_e": 2.12}, {"what": "O vacancy", "depth_under_the_top_layer_A": -1.07, "distances_to_those_before_A": [4.19, 0.82]}]}, "in the second layer": {"search": "PET-MAD relaxed 802 starts, of which 0 left the phase, and r²SCAN+rVV10 relaxed 1. Of PET-MAD's starts, 6 came from the forms that like dopants or hosts take.", "r²SCAN+rVV10_change_in_the_bonds_far_from_them_A": 0.04, "that_change_in_each_layer_from_the_top_A": [0.4, 0.75, 0.27, 0.07, 0.03, 0.01], "solution_energy_eV_per_Lu": {"r²SCAN+rVV10": 1.036, "r²SCAN": 1.017, "PBEsol": 1.02, "LDA": 1.178, "one-shot HSE06": 1.082, "methods_agree_on_the_sign": "yes"}, "change_from_the_undoped_film_in_the_top's_vacuum_over_the_bottom's_eV": {"r²SCAN+rVV10": -0.34, "r²SCAN": -0.34, "PBEsol": -0.33, "LDA": -0.32}, "the_film's_own_edges_eV": {"r²SCAN+rVV10": {"top": {"ionisation_energy": 7.34, "electron_affinity": 4.59}, "bottom": {"ionisation_energy": 7.69, "electron_affinity": 4.94}, "gap": 2.75}, "one-shot HSE06": {"top": {"ionisation_energy": 8.04, "electron_affinity": 3.77}, "bottom": {"ionisation_energy": 8.38, "electron_affinity": 4.11}, "gap": 4.27}}, "r²SCAN+rVV10_sites": [{"what": "Lu", "depth_under_the_top_layer_A": 4.21, "coordination": 6.0, "bond_A": 2.222, "bader_charge_e": 2.16}, {"what": "Lu", "depth_under_the_top_layer_A": 3.24, "distances_to_those_before_A": [3.36], "coordination": 4.9, "bond_A": 2.16, "bader_charge_e": 2.14}, {"what": "O vacancy", "depth_under_the_top_layer_A": 2.58, "distances_to_those_before_A": [4.1, 0.85]}]}, "in the middle": {"search": "PET-MAD relaxed 830 starts, of which 6 left the phase, and r²SCAN+rVV10 relaxed 3. Of PET-MAD's starts, 6 came from the forms that like dopants or hosts take. The others ended +0.02 and +0.07 eV from this one.", "r²SCAN+rVV10_change_in_the_bonds_far_from_them_A": 0.07, "that_change_in_each_layer_from_the_top_A": [0.02, 0.07, 0.38, 0.57, 0.24, 0.05], "solution_energy_eV_per_Lu": {"r²SCAN+rVV10": 1.093, "r²SCAN": 1.005, "PBEsol": 0.971, "LDA": 1.155, "one-shot HSE06": 0.99, "methods_agree_on_the_sign": "yes"}, "change_from_the_undoped_film_in_the_top's_vacuum_over_the_bottom's_eV": {"r²SCAN+rVV10": 0.51, "r²SCAN": 0.51, "PBEsol": 0.46, "LDA": 0.45}, "the_film's_own_edges_eV": {"r²SCAN+rVV10": {"top": {"ionisation_energy": 7.73, "electron_affinity": 5.21}, "bottom": {"ionisation_energy": 7.23, "electron_affinity": 4.71}, "gap": 2.52}, "one-shot HSE06": {"top": {"ionisation_energy": 8.42, "electron_affinity": 4.36}, "bottom": {"ionisation_energy": 7.93, "electron_affinity": 3.87}, "gap": 4.06}}, "r²SCAN+rVV10_sites": [{"what": "Lu", "depth_under_the_top_layer_A": 9.86, "coordination": 5.5, "bond_A": 2.144, "bader_charge_e": 2.13}, {"what": "Lu", "depth_under_the_top_layer_A": 7.84, "distances_to_those_before_A": [3.81], "coordination": 6.0, "bond_A": 2.187, "bader_charge_e": 2.14}, {"what": "O vacancy", "depth_under_the_top_layer_A": 9.6, "distances_to_those_before_A": [2.57, 4.15]}]}}, "r²SCAN+rVV10_structure_with_the_dopants_in_the_top_layer": {"cell_A": [[7.549, 0.0, 0.0], [1.887, 5.125, 0.0], [0.0, 0.0, 34.2]], "fractional_positions": {"O": "0.6712 0.3509 0.7948; 0.0277 0.0194 0.7764; 0.5202 0.9665 0.7732; 0.9026 0.6611 0.7519; 0.3097 0.5458 0.7515; 0.7311 0.1767 0.7210; 0.2011 0.0571 0.7132; 0.5851 0.6060 0.6831; 0.1016 0.6055 0.6827; 0.4523 0.1659 0.6623; 0.9475 0.1737 0.6567; 0.7712 0.8846 0.6411; 0.2694 0.8970 0.6364; 0.6267 0.4471 0.6155; 0.1326 0.4475 0.6148; 0.5330 0.8672 0.5804; 0.0194 0.8661 0.5797; 0.8839 0.4325 0.5551; 0.3838 0.4350 0.5549; 0.2060 0.1453 0.5382; 0.7048 0.1507 0.5371; 0.5630 0.7159 0.5121; 0.0638 0.7148 0.5117; 0.4564 0.1391 0.4780; 0.9589 0.1395 0.4779; 0.8150 0.7088 0.4520; 0.3155 0.7085 0.4520; 0.6376 0.4195 0.4356; 0.1373 0.4206 0.4352; 0.4947 0.9920 0.4093; 0.9941 0.9926 0.4092; 0.3882 0.4186 0.3759; 0.8873 0.4190 0.3759; 0.2446 0.9917 0.3494; 0.7446 0.9918 0.3494; 0.0674 0.7005 0.3333; 0.5673 0.7007 0.3332; 0.4226 0.2798 0.3063; 0.9228 0.2798 0.3063; 0.3131 0.7178 0.2745; 0.8133 0.7178 0.2745; 0.6720 0.2829 0.2463; 0.1719 0.2829 0.2463; 0.4928 0.9999 0.2242; 0.9927 0.9999 0.2242; 0.3459 0.5876 0.2053; 0.8458 0.5876 0.2052", "Ti": "0.7528 0.0532 0.7711; 0.0993 0.7804 0.7328; 0.6804 0.2524 0.6638; 0.1823 0.2393 0.6623; 0.5408 0.8095 0.6367; 0.0379 0.8108 0.6345; 0.6153 0.5090 0.5593; 0.1161 0.5049 0.5586; 0.4752 0.0727 0.5340; 0.9728 0.0742 0.5332; 0.5470 0.7811 0.4559; 0.0477 0.7799 0.4556; 0.4067 0.3438 0.4320; 0.9059 0.3451 0.4317; 0.4768 0.0634 0.3522; 0.9768 0.0631 0.3522; 0.3373 0.6211 0.3308; 0.8370 0.6214 0.3307; 0.4033 0.3576 0.2467; 0.9033 0.3575 0.2467; 0.2678 0.8998 0.2304; 0.7677 0.8998 0.2304", "Lu": "0.2348 0.2083 0.7661; 0.6186 0.5964 0.7455"}}, "run_times": ["a crystal's r²SCAN+rVV10 relaxation in VASP, with steps from PET-MAD, 2 runs (6 atoms): 218 to 370 s each on 8 vCPUs (AMD EPYC, Intel Xeon).", "a search of the faces with the learned potential PET-MAD, 4 runs (36 to 72 atoms): 168 to 471 s each on 16 vCPUs (AMD EPYC, Intel Xeon).", "a film's r²SCAN+rVV10 relaxation in VASP, with steps from PET-MAD (36 atoms): 1,035 s on 16 vCPUs (AMD EPYC).", "a film's r²SCAN+rVV10 relaxation in VASP, with steps from PET-MAD, 10 runs (71 to 72 atoms): 680 to 6,280 s each on 32 vCPUs (AMD EPYC, Intel Xeon).", "a search of the dopants' sites with the learned potential PET-MAD, 12 runs (71 atoms): 277 to 649 s each on 32 vCPUs (AMD EPYC, Intel Xeon).", "a search of the dopants' sites with the learned potential PET-MAD, 6 runs (71 atoms): 28 to 96 s each on 8 vCPUs (AMD EPYC, Intel Xeon).", "a film's single points in VASP, in r²SCAN+rVV10, r²SCAN, PBEsol and the LDA, with Bader's charges by critic2, 4 runs (71 to 72 atoms): 1,585 to 2,051 s each on 32 vCPUs (AMD EPYC, Intel Xeon).", "a film's one-shot HSE06 single point in VASP, after one in r²SCAN+rVV10, 3 runs (71 atoms): 2,333 to 4,198 s each on 16 vCPUs (AMD EPYC, Intel Xeon).", "a film's one-shot HSE06 single point in VASP, after one in r²SCAN+rVV10 (72 atoms): 1,336 s on 32 vCPUs (AMD EPYC).", "a crystal's single points in VASP, in r²SCAN+rVV10, r²SCAN, PBEsol and the LDA, with Bader's charges by critic2, 2 runs (6 to 12 atoms): 170 to 192 s each on 8 vCPUs (AMD EPYC).", "a crystal's one-shot HSE06 single point in VASP, after one in r²SCAN+rVV10, 2 runs (6 to 12 atoms): 230 to 351 s each on 8 vCPUs (AMD EPYC, Intel Xeon).", "a crystal's r²SCAN+rVV10 relaxation in VASP, with steps from PET-MAD (40 atoms): 1,282 s on 32 vCPUs (Intel Xeon).", "a crystal's single points in VASP, in r²SCAN+rVV10, r²SCAN, PBEsol and the LDA, with Bader's charges by critic2 (40 atoms): 1,402 s on 32 vCPUs (Intel Xeon).", "a crystal's one-shot HSE06 single point in VASP, after one in r²SCAN+rVV10 (40 atoms): 975 s on 16 vCPUs (AMD EPYC)."]}